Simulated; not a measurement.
{"material": "amorphous Si₀.₆Pr₀.₄O₁.₈ on SiGe₃", "family": "amorphous insulators on silicon, germanium and other cubic channels", "design": {"channel": "SiGe3", "host": "Si", "guest": "Pr", "share": 0.4, "nitrogen": 0}, "what": "one periodic stack of amorphous Si₀.₆Pr₀.₄O₁.₈ and SiGe₃(001), with two interfaces", "formula": "Pr18Ge64O97Si51", "method": "A stack is periodic, with two abrupt interfaces on SiGe₃(001), and has no native oxide, interlayer, hydrogen or fixed charge. The insulator has just enough extra anions to take the electrons of the faces' cut bonds. The channel is an unstrained, ordered cell of eight atoms, and not a random alloy. The insulator was melted and quenched between the faces by the learned potential PET-MAD, with every mass set to 25 u, under restraints that keep the channel whole, its back bonds free of anions, the anions apart and the film unpolarised. Then r²SCAN relaxed it for up to about eight steps at one k-point, with the channel's inner planes held, and lined up the two sides by the potentials at their atoms. The insulator's edges are medians over 6 cells of the glass alone, which PET-MAD quenched and r²SCAN relaxed. They are from PBE0 with 1/ε∞ of exact exchange, in one snapshot of PET-MAD's zero-point and 300 K vibrations. The channel's edges are HSE06's at r²SCAN's lattice, with the valence edge raised as spin–orbit coupling raises r²SCAN's. The code is our DFT code, but for the channel's lattice and spin–orbit shift and the glass's ε∞, which are VASP's.", "check_against_measurements": {"summary": "This method failed its check, against internal photoemission from one group on 12 channels and photoemission from seven groups on silicon. Between channels, a change in the insulator's conduction edge over the channel's valence edge was 0.68 eV off (root mean square), where 0.5 was allowed and predicting no change gives 0.70. A change of insulator was 0.69 eV off for electrons, against 0.64, and 0.87 for holes, against 0.92. Without silica, both were about twice as far off as predicting no change. Against internal photoemission, the conduction edges of insulators other than silica lay 0.5 eV too low on silicon, on average, and 0.5 eV too high on germanium. Barriers for holes were 0.7 eV too high on average, and Al₂O₃'s and HfO₂'s on silicon 0.9 to 2.3 eV too high. Nine of the alloy channels weren't compared, SiGe among them. The channel's gap, which the barrier for electrons subtracts, is unchecked, as are the density, the permittivity and the bonds.", "properties": {}}, "known_limit": "Where our DFT code holds a lanthanide's 4f shell in the core, it uses pslibrary's PAW files with an added f projector. That projector was set by agreement with VASP, so a repeat in VASP isn't wholly independent.", "caveats": ["The potential feels no long-range field, and it sets where the ions near the interface end up, and so the interface's dipole. Melting eight pairs again in r²SCAN moved their mean barriers by up to 0.7 eV, and the standard errors leave that out.", "A stack has a gap if r²SCAN gives it over 0.3 eV at its one k-point. The others are averaged in, and the mean is unsound if they are the majority.", "The learned potential treated Pr as La. DFT has Pr with its 4f shell in the core, so the edges leave out any 4f levels.", "By our own rule, a cell is partly crystallised if its cations' strongest Bragg peak is over half a perfect crystal's. Glassy ones have 0.15 to 0.4 of it, and some lie between.", "The hybrid's gaps of these glasses can miss those of real films by about 2 eV either way. Silica's is 9.9 eV against a measured 8.9 (Afanas'ev and Stesmans, 2000)."], "this_stack": {"electron_barrier_ev": 3.31, "hole_barrier_ev": 3.062, "r2scan_gap_at_one_k_point_ev": 0.421}, "mean_of_all_stacks": {"electron_barrier_ev": 3.258, "hole_barrier_ev": 3.117, "percent_with_a_gap": 90.0}, "partly_crystallised": false, "strongest_bragg_peak_of_the_cations": 0.156, "mean_atom_of_the_channel_faces": {"bonds_to_insulator_anions": 2.0, "bonds_to_insulator_cations": 0.0, "bonds_along_the_face": 0.0, "share_with_under_four_bonds": 0.125}, "largest_force_left_ev_angstrom": 0.706, "quench_ps": 13.8, "structure_from_learned_potential": {"lattice_angstrom": [[11.229, 0.0, 0.0], [0.0, 11.229, 0.0], [0.0, 0.0, 31.657]], "sites_fractional": [["Ge", 0.0203, 0.0067, 0.4365], ["Ge", 0.2575, 0.1926, 0.4494], ["Ge", 0.003, 0.4629, 0.4471], ["Ge", 0.272, 0.7782, 0.4373], ["Ge", 0.5042, 0.9857, 0.4524], ["Ge", 0.7734, 0.271, 0.4397], ["Ge", 0.5246, 0.5204, 0.4295], ["Ge", 0.7186, 0.7396, 0.4479], ["Ge", 0.3937, 0.1046, 0.3982], ["Ge", 0.3736, 0.6304, 0.3933], ["Ge", 0.8809, 0.1268, 0.3958], ["Ge", 0.882, 0.6247, 0.4077], ["Si", 0.1445, 0.356, 0.4031], ["Si", 0.1339, 0.8794, 0.3918], ["Si", 0.6397, 0.3775, 0.3929], ["Si", 0.6229, 0.8778, 0.3981], ["Si", 0.2555, 0.0039, 0.3525], ["Si", 0.2463, 0.4944, 0.3565], ["Si", 0.7495, 0.9995, 0.3557], ["Si", 0.7611, 0.5079, 0.3554], ["Ge", 0.0085, 0.2553, 0.3548], ["Ge", 1.0, 0.7474, 0.3567], ["Ge", 0.5028, 0.2507, 0.3556], ["Ge", 0.5041, 0.7558, 0.3527], ["Ge", 0.1264, 0.1236, 0.3104], ["Ge", 0.3736, 0.3764, 0.3104], ["Ge", 0.1264, 0.6236, 0.3104], ["Ge", 0.3736, 0.8764, 0.3104], ["Ge", 0.6264, 0.1236, 0.3104], ["Ge", 0.8736, 0.3764, 0.3104], ["Ge", 0.6264, 0.6236, 0.3104], ["Ge", 0.8736, 0.8764, 0.3104], ["Ge", 0.0014, 0.9986, 0.265], ["Ge", 0.2486, 0.2514, 0.265], ["Ge", 0.0014, 0.4986, 0.265], ["Ge", 0.2486, 0.7514, 0.265], ["Ge", 0.5014, 0.9986, 0.265], ["Ge", 0.7486, 0.2514, 0.265], ["Ge", 0.5014, 0.4986, 0.265], ["Ge", 0.7486, 0.7514, 0.265], ["Ge", 0.3736, 0.1236, 0.2207], ["Ge", 0.3736, 0.6236, 0.2207], ["Ge", 0.8736, 0.1236, 0.2207], ["Ge", 0.8736, 0.6236, 0.2207], ["Si", 0.1264, 0.3764, 0.2207], ["Si", 0.1264, 0.8764, 0.2207], ["Si", 0.6264, 0.3764, 0.2207], ["Si", 0.6264, 0.8764, 0.2207], ["Si", 0.2486, 0.9986, 0.1774], ["Si", 0.2486, 0.4986, 0.1774], ["Si", 0.7486, 0.9986, 0.1774], ["Si", 0.7486, 0.4986, 0.1774], ["Ge", 0.0014, 0.2514, 0.1774], ["Ge", 0.0014, 0.7514, 0.1774], ["Ge", 0.5014, 0.2514, 0.1774], ["Ge", 0.5014, 0.7514, 0.1774], ["Ge", 0.1264, 0.1236, 0.133], ["Ge", 0.3736, 0.3764, 0.133], ["Ge", 0.1264, 0.6236, 0.133], ["Ge", 0.3736, 0.8764, 0.133], ["Ge", 0.6264, 0.1236, 0.133], ["Ge", 0.8736, 0.3764, 0.133], ["Ge", 0.6264, 0.6236, 0.133], ["Ge", 0.8736, 0.8764, 0.133], ["Ge", 0.0075, 0.9964, 0.0865], ["Ge", 0.2514, 0.2493, 0.086], ["Ge", 0.0052, 0.5034, 0.0861], ["Ge", 0.2491, 0.7506, 0.0856], ["Ge", 0.5064, 0.9967, 0.0859], ["Ge", 0.7515, 0.2437, 0.0894], ["Ge", 0.4948, 0.5065, 0.0884], ["Ge", 0.7519, 0.7471, 0.0856], ["Ge", 0.3827, 0.1255, 0.0409], ["Ge", 0.3534, 0.6066, 0.0406], ["Ge", 0.8719, 0.1131, 0.0441], ["Ge", 0.8791, 0.6233, 0.0383], ["Si", 0.1353, 0.3843, 0.0423], ["Si", 0.1377, 0.8854, 0.0388], ["Si", 0.6269, 0.3766, 0.0519], ["Si", 0.6265, 0.866, 0.0406], ["Si", 0.29, 0.9838, 0.9956], ["Si", 0.2616, 0.4433, 0.9838], ["Si", 0.76, 0.9788, 0.9993], ["Si", 0.7578, 0.4708, 0.007], ["Ge", 0.9791, 0.2712, 0.0065], ["Ge", 0.9875, 0.7837, 0.9934], ["Ge", 0.5014, 0.2783, 0.0001], ["Ge", 0.4736, 0.7518, 0.9986], ["O", 0.5107, 0.8104, 0.7103], ["O", 0.7131, 0.9306, 0.5774], ["O", 0.1016, 0.0378, 0.5557], ["O", 0.1874, 0.3571, 0.9508], ["O", 0.3389, 0.1879, 0.4961], ["O", 0.8607, 0.8828, 0.9801], ["O", 0.7334, 0.7761, 0.8369], ["O", 0.9011, 0.0431, 0.9004], ["O", 0.8166, 0.629, 0.9096], ["O", 0.1439, 0.6137, 0.6513], ["O", 0.9535, 0.6878, 0.7073], ["Si", 0.4236, 0.9356, 0.6118], ["Si", 0.3806, 0.8696, 0.7027], ["O", 0.6566, 0.5495, 0.8124], ["O", 0.2789, 0.7973, 0.7275], ["Si", 0.8574, 0.1252, 0.6763], ["O", 0.3904, 0.013, 0.7133], ["Si", 0.9741, 0.635, 0.8194], ["O", 0.7812, 0.103, 0.8024], ["O", 0.0899, 0.4837, 0.4931], ["O", 0.6968, 0.0554, 0.9629], ["O", 0.7142, 0.7163, 0.7265], ["O", 0.9007, 0.1723, 0.5405], ["O", 0.1343, 0.8999, 0.7886], ["O", 0.0611, 0.4184, 0.7151], ["Si", 0.0673, 0.3612, 0.9194], ["O", 0.3918, 0.1527, 0.8597], ["Pr", 0.1892, 0.5585, 0.7291], ["O", 0.3316, 0.0376, 0.5947], ["O", 0.1363, 0.0928, 0.4607], ["O", 0.1888, 0.0869, 0.7416], ["O", 0.9729, 0.0397, 0.6768], ["Si", 0.8413, 0.6416, 0.7339], ["Pr", 0.4926, 0.0639, 0.9154], ["O", 0.4876, 0.6978, 0.9437], ["O", 0.5419, 0.6712, 0.8678], ["O", 0.193, 0.745, 0.4826], ["O", 0.0973, 0.2704, 0.879], ["O", 0.6803, 0.3104, 0.8006], ["O", 0.5154, 0.3363, 0.6542], ["Si", 0.6304, 0.6865, 0.8259], ["Pr", 0.6018, 0.5214, 0.6775], ["O", 0.1532, 0.8966, 0.8722], ["O", 0.3748, 0.1989, 0.7695], ["O", 0.313, 0.2229, 0.6879], ["O", 0.8037, 0.5079, 0.721], ["O", 0.3086, 0.3291, 0.6155], ["O", 0.1797, 0.7345, 0.5817], ["O", 0.5493, 0.75, 0.7879], ["Si", 0.3233, 0.1343, 0.7275], ["O", 0.0688, 0.8424, 0.6419], ["Si", 0.415, 0.12, 0.8116], ["Pr", 0.7526, 0.3386, 0.5471], ["O", 0.7141, 0.807, 0.4971], ["O", 0.8998, 0.9369, 0.7604], ["O", 0.9572, 0.6558, 0.6013], ["Pr", 0.0976, 0.0675, 0.9058], ["O", 0.5329, 0.3861, 0.5408], ["O", 0.4374, 0.8466, 0.5724], ["Pr", 0.8885, 0.335, 0.7469], ["O", 0.4973, 0.622, 0.6249], ["Si", 0.3461, 0.4566, 0.8273], ["Si", 0.5068, 0.7819, 0.9012], ["Si", 0.7855, 0.0168, 0.7606], ["O", 0.6679, 0.5172, 0.9718], ["O", 0.3327, 0.4651, 0.6817], ["Si", 0.2309, 0.5557, 0.9048], ["Si", 0.615, 0.8062, 0.7457], ["Pr", 0.8135, 0.8411, 0.8986], ["O", 0.5577, 0.447, 0.7457], ["O", 0.3339, 0.9983, 0.8012], ["O", 0.9318, 0.9446, 0.4749], ["O", 0.2106, 0.6879, 0.8858], ["O", 0.3546, 0.8706, 0.6516], ["Pr", 0.2444, 0.8758, 0.5332], ["Si", 0.1516, 0.4133, 0.5328], ["Si", 0.4351, 0.4731, 0.5182], ["Si", 0.1912, 0.0277, 0.7897], ["O", 0.0192, 0.3087, 0.7993], ["O", 0.48, 0.4003, 0.8259], ["Pr", 0.3154, 0.5702, 0.6051], ["O", 0.9886, 0.738, 0.8576], ["O", 0.8764, 0.6625, 0.783], ["Si", 0.6673, 0.0433, 0.605], ["Pr", 0.7686, 0.0112, 0.5123], ["O", 0.5444, 0.9994, 0.6285], ["Pr", 0.1395, 0.0371, 0.6313], ["O", 0.5544, 0.1032, 0.802], ["O", 0.0105, 0.2361, 0.9512], ["O", 0.2645, 0.0535, 0.9522], ["O", 0.8774, 0.3739, 0.4651], ["O", 0.9268, 0.405, 0.9159], ["O", 0.4413, 0.6056, 0.5361], ["Pr", 0.5535, 0.4769, 0.9168], ["Si", 0.0959, 0.7777, 0.8898], ["O", 0.3419, 0.4974, 0.8784], ["Si", 0.6676, 0.1748, 0.8213], ["O", 0.4377, 0.448, 0.4677], ["O", 0.7355, 0.6251, 0.6279], ["O", 0.609, 0.8777, 0.9121], ["O", 0.1502, 0.1286, 0.8235], ["Pr", 0.0419, 0.3931, 0.6417], ["O", 0.6664, 0.9369, 0.7538], ["O", 0.3773, 0.882, 0.4622], ["O", 0.7273, 0.4159, 0.8863], ["O", 0.1109, 0.4882, 0.8948], ["O", 0.6355, 0.1521, 0.5718], ["O", 0.7643, 0.0884, 0.6393], ["Si", 0.0812, 0.7124, 0.6198], ["Pr", 0.2955, 0.7765, 0.8163], ["Si", 0.3744, 0.3383, 0.6617], ["O", 0.3995, 0.3965, 0.9812], ["O", 0.8643, 0.4312, 0.6061], ["O", 0.2436, 0.357, 0.8196], ["O", 0.8951, 0.2632, 0.676], ["O", 0.0371, 0.792, 0.9366], ["O", 0.9151, 0.52, 0.8432], ["O", 0.7885, 0.1168, 0.7225], ["Pr", 0.6127, 0.7096, 0.5691], ["O", 0.1216, 0.4706, 0.5771], ["Pr", 0.0415, 0.8649, 0.7197], ["O", 0.3325, 0.5686, 0.7967], ["Si", 0.0387, 0.1702, 0.555], ["O", 0.2614, 0.5672, 0.9546], ["O", 0.6212, 0.6151, 0.4579], ["Pr", 0.4159, 0.2206, 0.5626], ["Si", 0.1268, 0.2753, 0.828], ["Si", 0.845, 0.5032, 0.8887], ["O", 0.7726, 0.5642, 0.5507], ["O", 0.6565, 0.1637, 0.8715], ["Si", 0.8374, 0.5727, 0.5972], ["O", 0.7057, 0.2128, 0.4846], ["O", 0.0509, 0.2066, 0.6051], ["O", 0.5606, 0.2585, 0.9476], ["O", 0.301, 0.4194, 0.5311], ["Pr", 0.7915, 0.2174, 0.9239], ["O", 0.8448, 0.3588, 0.9925], ["O", 0.3926, 0.8862, 0.9823], ["O", 0.1152, 0.2726, 0.529], ["O", 0.405, 0.8574, 0.8782], ["Si", 0.5923, 0.4294, 0.7933], ["O", 0.1022, 0.6328, 0.7965]]}, "structure_after_r2scan": {"lattice_angstrom": [[11.229, 0.0, 0.0], [0.0, 11.229, 0.0], [0.0, 0.0, 31.657]], "sites_fractional": [["Ge", 0.0123, 0.9966, 0.4392], ["Ge", 0.2587, 0.1681, 0.4615], ["Ge", 0.9963, 0.4579, 0.4508], ["Ge", 0.2673, 0.7755, 0.4416], ["Ge", 0.503, 0.9821, 0.4557], ["Ge", 0.7703, 0.2678, 0.4413], ["Ge", 0.5224, 0.5182, 0.4329], ["Ge", 0.7098, 0.7414, 0.4518], ["Ge", 0.3924, 0.1058, 0.3988], ["Ge", 0.3706, 0.6283, 0.3971], ["Ge", 0.8819, 0.1262, 0.3978], ["Ge", 0.8783, 0.6242, 0.4083], ["Si", 0.1358, 0.3594, 0.4021], ["Si", 0.1309, 0.8738, 0.3945], ["Si", 0.638, 0.3771, 0.3955], ["Si", 0.6184, 0.8799, 0.3972], ["Si", 0.2506, 0.0016, 0.3544], ["Si", 0.2457, 0.4947, 0.3571], ["Si", 0.7502, 0.9994, 0.3561], ["Si", 0.7587, 0.5057, 0.3563], ["Ge", 0.0065, 0.2539, 0.3549], ["Ge", 0.9987, 0.7456, 0.3568], ["Ge", 0.5031, 0.2521, 0.356], ["Ge", 0.5009, 0.7525, 0.354], ["Ge", 0.1264, 0.1236, 0.3104], ["Ge", 0.3736, 0.3764, 0.3104], ["Ge", 0.1264, 0.6236, 0.3104], ["Ge", 0.3736, 0.8764, 0.3104], ["Ge", 0.6264, 0.1236, 0.3104], ["Ge", 0.8736, 0.3764, 0.3104], ["Ge", 0.6264, 0.6236, 0.3104], ["Ge", 0.8736, 0.8764, 0.3104], ["Ge", 0.0014, 0.9986, 0.265], ["Ge", 0.2486, 0.2514, 0.265], ["Ge", 0.0014, 0.4986, 0.265], ["Ge", 0.2486, 0.7514, 0.265], ["Ge", 0.5014, 0.9986, 0.265], ["Ge", 0.7486, 0.2514, 0.265], ["Ge", 0.5014, 0.4986, 0.265], ["Ge", 0.7486, 0.7514, 0.265], ["Ge", 0.3736, 0.1236, 0.2207], ["Ge", 0.3736, 0.6236, 0.2207], ["Ge", 0.8736, 0.1236, 0.2207], ["Ge", 0.8736, 0.6236, 0.2207], ["Si", 0.1264, 0.3764, 0.2207], ["Si", 0.1264, 0.8764, 0.2207], ["Si", 0.6264, 0.3764, 0.2207], ["Si", 0.6264, 0.8764, 0.2207], ["Si", 0.2486, 0.9986, 0.1774], ["Si", 0.2486, 0.4986, 0.1774], ["Si", 0.7486, 0.9986, 0.1774], ["Si", 0.7486, 0.4986, 0.1774], ["Ge", 0.0014, 0.2514, 0.1774], ["Ge", 0.0014, 0.7514, 0.1774], ["Ge", 0.5014, 0.2514, 0.1774], ["Ge", 0.5014, 0.7514, 0.1774], ["Ge", 0.1264, 0.1236, 0.133], ["Ge", 0.3736, 0.3764, 0.133], ["Ge", 0.1264, 0.6236, 0.133], ["Ge", 0.3736, 0.8764, 0.133], ["Ge", 0.6264, 0.1236, 0.133], ["Ge", 0.8736, 0.3764, 0.133], ["Ge", 0.6264, 0.6236, 0.133], ["Ge", 0.8736, 0.8764, 0.133], ["Ge", 0.0033, 0.9986, 0.0872], ["Ge", 0.2469, 0.2526, 0.0866], ["Ge", 0.0004, 0.5068, 0.0863], ["Ge", 0.2456, 0.7522, 0.0857], ["Ge", 0.5012, 0.9997, 0.0867], ["Ge", 0.7476, 0.2461, 0.09], ["Ge", 0.4897, 0.51, 0.0893], ["Ge", 0.7483, 0.7492, 0.0859], ["Ge", 0.3745, 0.1265, 0.0415], ["Ge", 0.3475, 0.6071, 0.0403], ["Ge", 0.8634, 0.1115, 0.045], ["Ge", 0.8691, 0.6216, 0.0377], ["Si", 0.1253, 0.3835, 0.0426], ["Si", 0.1277, 0.8841, 0.0392], ["Si", 0.617, 0.3768, 0.0537], ["Si", 0.6176, 0.8673, 0.042], ["Si", 0.2773, 0.9849, 0.9971], ["Si", 0.2481, 0.4446, 0.9847], ["Si", 0.748, 0.9804, 0.0009], ["Si", 0.7433, 0.4692, 0.0079], ["Ge", 0.9667, 0.2703, 0.008], ["Ge", 0.9719, 0.7852, 0.995], ["Ge", 0.4912, 0.2817, 0.0014], ["Ge", 0.4645, 0.7551, 0.9996], ["O", 0.4838, 0.8135, 0.7129], ["O", 0.6895, 0.9291, 0.5796], ["O", 0.0737, 0.0411, 0.5547], ["O", 0.1725, 0.3595, 0.9512], ["O", 0.3267, 0.136, 0.5097], ["O", 0.8442, 0.8809, 0.9817], ["O", 0.715, 0.7752, 0.8388], ["O", 0.8894, 0.0464, 0.9051], ["O", 0.7968, 0.6367, 0.9145], ["O", 0.116, 0.6334, 0.6496], ["O", 0.9442, 0.6907, 0.7147], ["Si", 0.3976, 0.9342, 0.6143], ["Si", 0.3554, 0.8765, 0.7064], ["O", 0.6325, 0.5489, 0.8124], ["O", 0.2499, 0.8076, 0.7308], ["Si", 0.8396, 0.1318, 0.6773], ["O", 0.37, 0.0189, 0.7179], ["Si", 0.9508, 0.6388, 0.8219], ["O", 0.7537, 0.1022, 0.8044], ["O", 0.0908, 0.4851, 0.4943], ["O", 0.6842, 0.0592, 0.9652], ["O", 0.6983, 0.7299, 0.7276], ["O", 0.8806, 0.177, 0.5416], ["O", 0.1035, 0.9097, 0.7916], ["O", 0.0362, 0.4248, 0.7122], ["Si", 0.0489, 0.3681, 0.9211], ["O", 0.3646, 0.1551, 0.8656], ["Pr", 0.1503, 0.5783, 0.7268], ["O", 0.307, 0.0363, 0.5967], ["O", 0.1407, 0.0605, 0.4668], ["O", 0.168, 0.0937, 0.7446], ["O", 0.9609, 0.0547, 0.6804], ["Si", 0.8209, 0.6486, 0.736], ["Pr", 0.4814, 0.0656, 0.917], ["O", 0.474, 0.6999, 0.9448], ["O", 0.5268, 0.6707, 0.8693], ["O", 0.1914, 0.7535, 0.4881], ["O", 0.0642, 0.2803, 0.879], ["O", 0.6521, 0.3099, 0.8028], ["O", 0.4726, 0.3493, 0.6475], ["Si", 0.6122, 0.6868, 0.8263], ["Pr", 0.5865, 0.5177, 0.6758], ["O", 0.1315, 0.9007, 0.8759], ["O", 0.3514, 0.2023, 0.7761], ["O", 0.3045, 0.2372, 0.6965], ["O", 0.778, 0.5188, 0.7201], ["O", 0.255, 0.3004, 0.6224], ["O", 0.1501, 0.7865, 0.5871], ["O", 0.5328, 0.7549, 0.7891], ["Si", 0.3046, 0.1411, 0.7328], ["O", 0.0098, 0.8467, 0.6464], ["Si", 0.3882, 0.1215, 0.8175], ["Pr", 0.7366, 0.3389, 0.5459], ["O", 0.6975, 0.8102, 0.5004], ["O", 0.8655, 0.934, 0.7618], ["O", 0.9357, 0.6652, 0.5951], ["Pr", 0.0872, 0.0803, 0.9048], ["O", 0.5244, 0.379, 0.5459], ["O", 0.409, 0.8377, 0.5769], ["Pr", 0.8671, 0.3442, 0.7426], ["O", 0.4853, 0.6427, 0.6307], ["Si", 0.3212, 0.4648, 0.8273], ["Si", 0.4904, 0.7832, 0.9015], ["Si", 0.7586, 0.0233, 0.7611], ["O", 0.6494, 0.5144, 0.974], ["O", 0.2863, 0.4774, 0.6771], ["Si", 0.2144, 0.5608, 0.9061], ["Si", 0.5933, 0.8142, 0.7464], ["Pr", 0.7966, 0.8471, 0.8992], ["O", 0.5392, 0.4437, 0.7442], ["O", 0.3052, 0.0018, 0.8063], ["O", 0.9172, 0.9416, 0.4771], ["O", 0.1908, 0.6926, 0.8872], ["O", 0.3261, 0.8756, 0.6552], ["Pr", 0.2325, 0.9168, 0.5297], ["Si", 0.1497, 0.4149, 0.5348], ["Si", 0.4267, 0.4637, 0.5227], ["Si", 0.1653, 0.035, 0.7924], ["O", 0.991, 0.3164, 0.7984], ["O", 0.453, 0.4044, 0.8248], ["Pr", 0.2973, 0.6294, 0.6063], ["O", 0.9665, 0.7443, 0.8597], ["O", 0.8484, 0.6546, 0.7864], ["Si", 0.6468, 0.0416, 0.608], ["Pr", 0.7595, 0.013, 0.5155], ["O", 0.5185, 0.002, 0.6297], ["Pr", 0.1072, 0.0187, 0.6272], ["O", 0.5272, 0.0992, 0.809], ["O", 0.9954, 0.2397, 0.9525], ["O", 0.2461, 0.0534, 0.9541], ["O", 0.8707, 0.3712, 0.4695], ["O", 0.9098, 0.4172, 0.9227], ["O", 0.4262, 0.5947, 0.5427], ["Pr", 0.535, 0.4812, 0.9172], ["Si", 0.0746, 0.7805, 0.8922], ["O", 0.3245, 0.5037, 0.8791], ["Si", 0.6427, 0.1755, 0.8239], ["O", 0.4394, 0.4459, 0.4722], ["O", 0.7242, 0.6105, 0.6262], ["O", 0.592, 0.8805, 0.9132], ["O", 0.1246, 0.1385, 0.8256], ["Pr", 0.0425, 0.3896, 0.639], ["O", 0.6357, 0.9498, 0.7526], ["O", 0.3746, 0.8841, 0.4639], ["O", 0.7121, 0.4205, 0.89], ["O", 0.0933, 0.4944, 0.8975], ["O", 0.6208, 0.1562, 0.5771], ["O", 0.7437, 0.077, 0.6439], ["Si", 0.0467, 0.7302, 0.6194], ["Pr", 0.2652, 0.7823, 0.8181], ["Si", 0.3348, 0.3469, 0.663], ["O", 0.386, 0.3953, 0.9821], ["O", 0.8687, 0.4315, 0.5985], ["O", 0.2158, 0.3665, 0.8221], ["O", 0.8681, 0.2713, 0.6728], ["O", 0.0172, 0.7838, 0.9392], ["O", 0.8988, 0.5258, 0.8487], ["O", 0.7746, 0.1286, 0.7249], ["Pr", 0.5995, 0.7103, 0.5726], ["O", 0.1326, 0.4871, 0.5774], ["Pr", 0.0154, 0.8806, 0.7224], ["O", 0.3063, 0.5783, 0.7976], ["Si", 0.0174, 0.1762, 0.557], ["O", 0.2478, 0.5696, 0.9559], ["O", 0.6166, 0.6159, 0.4613], ["Pr", 0.4035, 0.2273, 0.5764], ["Si", 0.0971, 0.286, 0.8281], ["Si", 0.8272, 0.5111, 0.8936], ["O", 0.7492, 0.5619, 0.5483], ["O", 0.6397, 0.1665, 0.8746], ["Si", 0.8254, 0.569, 0.5926], ["O", 0.697, 0.2044, 0.4844], ["O", 0.0274, 0.2018, 0.6072], ["O", 0.5485, 0.2598, 0.9494], ["O", 0.2971, 0.394, 0.5313], ["Pr", 0.7789, 0.2212, 0.9256], ["O", 0.8271, 0.3525, 0.9955], ["O", 0.3831, 0.8903, 0.9844], ["O", 0.0972, 0.278, 0.5321], ["O", 0.3862, 0.8562, 0.8792], ["Si", 0.5675, 0.4294, 0.7927], ["O", 0.0783, 0.6398, 0.7988]]}, "definitions": "The barrier for holes is the channel's valence edge less the insulator's, and that for electrons is the insulator's conduction edge less the channel's. By our own rule, the glass's valence edge passes over one filled level for every 20 anions, which in oxides usually puts it 0.2 to 0.7 eV under the highest, and with nitrogen can put it further. Its conduction edge passes over up to as many empty levels that are spread over fewer than ten atoms.", "run_times": ["r²SCAN and HSE06 on the channel's crystal in our DFT code (8 atoms): 227 s on 16 vCPUs (AMD EPYC).", "melt, quench and vibrations of the glass with PET-MAD, 6 runs (112 atoms): 1,250 to 3,687 s each on 4 vCPUs (AMD EPYC, Intel Xeon).", "r²SCAN relaxation of the glass in our DFT code, 6 runs (112 atoms): 266 to 708 s each on 16 vCPUs (Intel Xeon).", "levels of the glass in our DFT code, once with HSE06 and twice with dielectric-dependent PBE0, 6 runs (112 atoms): 241 to 460 s each on 16 vCPUs (AMD EPYC, Intel Xeon).", "melt and quench of the insulator on the channel with PET-MAD, 10 runs (230 atoms): 433 to 1,594 s each on 16 vCPUs (AMD EPYC, Intel Xeon).", "r²SCAN relaxation of the stack in our DFT code, 10 runs (230 atoms): 248 to 857 s each on 16 vCPUs (AMD EPYC, Intel Xeon)."]}